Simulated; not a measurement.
{"formula": "AsIO5", "space_group": "Cc", "property": "band gap", "method": {"name": "HSE06, without phonons or spin–orbit coupling, but for the values that name the coupling", "program": "dft", "known_error": "In our tests on 150 semiconductors to which it gave 1 to 4 eV, HSE06 missed the measured gap by 0.3 eV on average, and was up to about 1 eV too narrow in ionic ones."}, "notes": ["The change that spin–orbit coupling makes to the gap is from HSE06 made self-consistent with it.", "Coordinates of k are in the reciprocal axes of the conventional cell."], "structure": {"cell": {"a": 7.938, "b": 7.296, "c": 8.132, "beta": 115.31}, "sites": [["As", "4a", 0, 0.1388, 0], ["I", "4a", 0.2481, 0.2484, 0.7486], ["O", "4a", 0.0526, 0.3427, 0.5708], ["O", "4a", 0.1219, 0.2788, 0.925], ["O", "4a", 0.1533, 0.0196, 0.182], ["O", "4a", 0.3495, 0.4848, 0.3203], ["O", "4a", 0.3807, 0.2181, 0.5741]], "relaxed_in": "r²SCAN", "starting_structure": "a calculated one from the Alexandria database"}, "values": {"band_gap_eV": 3.9, "gap_type": "indirect", "valence_top_at": "Γ", "conduction_bottom_at": "zone-boundary point k = (0.5, 0.5, −0.5)", "least_direct_gap_eV": 3.95, "least_direct_gap_at": "Γ", "band_gap_with_spin_orbit_eV": 3.85, "least_direct_gap_with_spin_orbit_eV": 3.89}, "ground_state": {"method": "r²SCAN", "program": "dft", "energy_above_hull_meV_per_atom": 49, "band_gap_eV": 3.05, "band_gap_with_spin_orbit_eV": 3.0, "magnetic_order": "none"}, "run_times": {"this_property": ["HSE06 single point with band energies (14 atoms, 30 k-points, bands at 4 k-points): 26 s on 16 vCPUs (AMD EPYC).", "HSE06 single point with band energies (14 atoms, 18 k-points, bands at 1 k-point): 7 s on 16 vCPUs (AMD EPYC).", "HSE06+SOC single point with band energies (14 atoms, 18 k-points, bands at 1 k-point): 77 s on 16 vCPUs (AMD EPYC).", "Together these used 29 vCPU-minutes."]}}